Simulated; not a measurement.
{"formula": "TbGa6", "space_group": "P4/nbm", "property": "orbital make-up of the electronic states", "method": {"name": "r²SCAN, with Löwdin's projections of the states", "program": "our DFT code", "known_error": "In our tests on 61 crystals, our DFT code and VASP agreed within 0.05 eV on a centre and 1 point on a share nine times in ten, but another choice of orbitals often changes a share by 10 to 60% of itself, and typically moves a centre by 0.1 eV, or by 0.3 for an early metal's d and 0.7 for a metal's p."}, "notes": ["Our DFT code projects the states on free atoms' orbitals, made orthogonal by Löwdin's method, and our own script averages over energy, so counts and shares are approximate.", "A shell's centre is the mean energy of the middle 80% of its filled states, over all its element's atoms, and its marks are the means around their 10% and 90% points. Its count includes its share of the bonds, so a formally empty shell has one too.", "Energies are from the Fermi level, and states are counted down to −17 eV. A shell may have gaps between its marks, so its centre is a mean and needn't be a level. Weight in a distant band can pull a mark far out, and the centre too.", "Densities of states are of both spins, and are converged to about 5%, except beside narrow peaks and in dips. Those at the Fermi level are averaged over about 0.1 eV, so beside a steep edge they take in its tail.", "The rest of the states lies in shells that aren't named, such as most elements' outer s, or in no orbital, as between the atoms. Most metals' empty p shells aren't projected on, so their neighbours' counts and shares take in part of that weight.", "The d shell of Tb is wide enough to take in part of the neighbours' states, so its weight in the filled states and at the Fermi level can be too high.", "The remaining notes are on the crystal's structure and ground state.", "Tb is calculated as trivalent, with its 4f electrons held in the core, so their moment and levels are left out. Its PAW file is pslibrary's, regenerated with an added f projector that was set by agreement with VASP."], "values": {"filled_shells": {"Tb 5d": {"electrons_per_atom": 2.2, "centre_eV": -2.62, "lower_mark_eV": -7.4, "upper_mark_eV": -0.5}, "Ga 4s": {"electrons_per_atom": 1.0, "centre_eV": -6.61, "lower_mark_eV": -10.4, "upper_mark_eV": -2.1}, "Ga 4p": {"electrons_per_atom": 2.0, "centre_eV": -3.92, "lower_mark_eV": -8.9, "upper_mark_eV": -1.1}}, "states_at_the_fermi_level_per_eV_per_atom": 0.13, "mean_states_per_eV_per_atom_in_ranges_from_the_fermi_level": {"−1.5 to 0 eV": 0.32, "−0.3 to 0 eV": 0.13, "0 to 0.3 eV": 0.13, "0 to 1.5 eV": 0.34}, "shares_at_the_fermi_level_percent": {"Ga 4p": 54, "Tb 5d": 25, "Ga 4s": 18, "the rest": 3}, "states_at_the_fermi_level_per_eV_per_atom_of_its_element": {"Tb 5d": 0.23, "Ga 4s": 0.028, "Ga 4p": 0.082}}, "structure": {"origin_choice": 2, "cell": {"a": 5.93, "c": 7.512}, "sites": [["Tb", "2c", 0.75, 0.25, 0], ["Ga", "4g", 0.25, 0.25, 0.1611], ["Ga", "8m", 0.0614, 0.9386, 0.349]], "relaxed_in": "r²SCAN", "starting_structure": "a calculated one from the Materials Project"}, "ground_state": {"method": "r²SCAN", "program": "our DFT code", "energy_above_hull_meV_per_atom": 0, "magnetic_order_without_4f_moments": "none"}, "notes_on_the_results": {"notes": ["Within 1.5 eV of the Fermi level the density of states, per eV and atom and averaged over about 0.1 eV, is highest (0.61) at +1.30 eV. Within 1.5 eV of the Fermi level it is lowest (0.12) at −0.05 eV."]}, "run_times": {"this_property": ["Our DFT code, r²SCAN single point with density of states (14 atoms, 180 k-points, 1,089-point k-mesh for the density of states): 31 s on 16 vCPUs (AMD EPYC)."]}}